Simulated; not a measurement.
{"formula": "Na3Bi2USe6", "space_group": "C2/m", "property": "orbital make-up of the electronic states", "method": {"name": "r²SCAN+rVV10, with Löwdin's projections of the states", "program": "our DFT code", "known_error": "In our tests on 61 crystals, our DFT code and VASP agreed within 0.05 eV on a centre and 1 point on a share nine times in ten, but another choice of orbitals often changes a share by 10 to 60% of itself, and typically moves a centre by 0.1 eV, or by 0.3 for an early metal's d and 0.7 for a metal's p."}, "notes": ["Our DFT code projects the states on free atoms' orbitals, made orthogonal by Löwdin's method, and our own script averages over energy, so counts and shares are approximate.", "A shell's centre is the mean energy of the middle 80% of its filled states, over all its element's atoms, and its marks are the means around their 10% and 90% points. Its count includes its share of the bonds, so a formally empty shell has one too.", "Energies are from the valence-band top, and states are counted down to −12 eV, or −17 for Bi 6s, Bi 6p, U 6d and Se 4p. A shell may have gaps between its marks, so its centre is a mean and needn't be a level. Weight in a distant band can pull a mark far out, and the centre too.", "In reality the 5f states of U are much changed by spin–orbit coupling and by correlation, which are left out, so their figures are only a rough guide.", "The shares of the highest filled and the lowest empty state are means over any states that are degenerate with them. Those within 0.3 eV can differ, since a flatter band nearby can outweigh that state.", "The rest of the states lies in shells that aren't named, such as most elements' outer s, or in no orbital, as between the atoms. Most metals' empty p shells aren't projected on, so their neighbours' counts and shares take in part of that weight.", "The d shell of U is wide enough to take in part of the neighbours' states, so its weight in the filled states can be too high.", "These states are calculated without spin–orbit coupling, which would split Bi 6p and Se 4p, and could mix or swap the make-up of the band edges.", "The remaining notes are on the crystal's structure and ground state.", "A partly filled 5f shell has several states in r²SCAN, and a calculation can end in one that is up to 0.1 eV per atom above the lowest, with another gap and another ranking of the magnetic orders.", "The ground state's moments on uranium are the spins alone, without the orbital moments that spin–orbit coupling brings. The real moments on uranium, and their order, may be quite different, or they may vanish.", "r²SCAN puts the filled 5f levels of uranium too high and the empty ones too low, so the real gap may be much wider than r²SCAN's.", "With spin–orbit coupling a gap in r²SCAN+rVV10 is usually too narrow, so it needn't be nearer the real one than the gap without.", "r²SCAN+rVV10 can choose the wrong magnetic order, or give one to a crystal that really has none."], "structure": {"cell": {"a": 7.306, "b": 12.655, "c": 7.322, "beta": 109.39}, "sites": [["Na", "2a", 0, 0, 0], ["Na", "4g", 0, 0.3296, 0], ["Bi", "4h", 0, 0.1663, 0.5], ["U", "2d", 0, 0.5, 0.5], ["Se", "4i", 0.2471, 0, 0.7425], ["Se", "8j", 0.2469, 0.3331, 0.7407]], "relaxed_in": "r²SCAN+rVV10", "starting_structure": "a calculated one from the Alexandria database"}, "values": {"filled_shells": {"Bi 6s": {"electrons_per_atom": 2.0, "centre_eV": -11.51, "lower_mark_eV": -14.7, "upper_mark_eV": -4.6}, "Bi 6p": {"electrons_per_atom": 2.2, "centre_eV": null, "lower_mark_eV": null, "upper_mark_eV": -3.6}, "U 6d": {"electrons_per_atom": 1.9, "centre_eV": null, "lower_mark_eV": null, "upper_mark_eV": -2.5}, "U 5f": {"electrons_per_atom": 3.2, "centre_eV": -0.19, "lower_mark_eV": -2.0, "upper_mark_eV": 0.0}, "Se 4p": {"electrons_per_atom": 4.8, "centre_eV": -3.45, "lower_mark_eV": -5.2, "upper_mark_eV": -2.4}}, "shares_within_0.3_eV_of_the_valence_band_top_percent": {"U 5f": 93, "Se 4p": 3, "Bi 6p": 3, "the rest": 1}, "shares_within_0.3_eV_of_the_conduction_band_bottom_percent": {"Bi 6p": 52, "Se 4p": 21, "U 5f": 7, "U 6d": 1, "the rest": 19}, "shares_of_the_highest_filled_state_percent": {"U 5f": 94, "Se 4p": 4, "Bi 6p": 1}, "shares_of_the_lowest_empty_state_percent": {"Bi 6p": 54, "Se 4p": 21, "U 5f": 5, "U 6d": 1, "the rest": 19}}, "ground_state": {"method": "r²SCAN+rVV10", "program": "our DFT code", "energy_above_hull_meV_per_atom": 17, "magnetic_order": "antiferromagnetic"}, "notes_on_the_results": {"notes": ["Part of Bi 6p lies far down, among the s bands, which pull its lower mark down to −11.5 eV, and can pull its centre too, which comes out at −5.29 eV, so neither is given as a value.", "Part of U 6d lies far down, among the s bands, which pull its lower mark down to −13.9 eV, and can pull its centre too, which comes out at −5.27 eV, so neither is given as a value."]}, "run_times": {"this_property": ["Our DFT code, r²SCAN+rVV10 single point with density of states (24 atoms, 60 k-points, 336-point k-mesh for the density of states, spin-polarised): 7.3 min on 16 vCPUs (Intel Xeon).", "Our DFT code, r²SCAN+rVV10 single point with density of states (24 atoms, 120 k-points, 336-point k-mesh for the density of states, spin-polarised): 32 min on 32 vCPUs (Intel Xeon).", "Our DFT code, r²SCAN+rVV10 single point with density of states, with its SCF unconverged (24 atoms, 120 k-points, 336-point k-mesh for the density of states, spin-polarised): 14 min on 16 vCPUs (Intel Xeon).", "Together these used 23 vCPU-hours."]}}